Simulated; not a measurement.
{"material": "amorphous SiO₂/largely crystalline HfO₂ with an oxide layer of 50% Gd and 50% Ti", "family": "dipole layers between amorphous silica and largely crystalline hafnia", "design": {"dopant": "Gd", "codopant": "Ti", "share": 50}, "added_cations_1e14_per_cm2": {"Gd": 3.63, "Ti": 3.63}, "method": "Learned potentials made this structure. NEP89 quenched the two films, and PET-MAD relaxed them, and then, with every mass set to 25 u, melted the middle of the stack at 5000 K, held it at 3200 K for 4.5 ps, cooled it to 1400 K in 9 ps and then to 100 K, and relaxed it. r²SCAN in VASP at 420 eV (PAW, Γ point, dipole correction) then relaxed it for up to 12 steps, towards 0.12 eV/Å. Atoms tagged 0 stayed where the potentials put them, and those tagged 2 moved as one body. A threshold shift is the vacuum step of a blank, which is the same stack with a layer of HfO₂, less this stack's. The learned potential is poor for open 4f shells, so it melted Y in place of Gd, and only the DFT relaxation tells the two apart. There Gd is trivalent, with its 4f electrons held in the core, so their levels are left out of the gap. Our DFT code has no PAW file of Eu, Gd or Yb with 4f in the core, so VASP calculated these cells. The undoped ones are our DFT code's.", "check_against_measurements": "This method missed its check: for six elements, differences between mean shifts were 0.32 V off, where 0.25 was allowed and predicting no change gives 0.44. That supports a large change's direction, and not its size. The other quantities are unchecked. Measured with Gd alone, in other stacks: about −0.35 V from a cap of unknown dose, though +0.11 V without the gate's silicon overlayer (Caraveo-Frescas et al., Applied Physics Letters, 2012). Measured with Ti alone, in other stacks: about +0.25 V for 1 nm of its oxide (Maeng et al., Applied Physics Letters 96, 082905, 2010).", "limits": "There is no silicon channel, gate metal or fixed charge, and the layer was put at the interface by hand. The potentials have no explicit long-range electrostatics. PET-MAD's energies favour large dipoles more than r²SCAN's do, so it probably exaggerates differences between layers. The slab's free faces can set its gap. The melt's height is fixed by an assumed volume for each oxide, which the added thickness mostly repeats.", "note": "This is one small glass. Its step scatters from glass to glass by 0.6 to 1.2 V, depending on the layer, so only the mean of many is a prediction. A state's shares are of its weight inside VASP's PAW spheres, and another division would give other shares.", "zero_of_the_shifts": "The blank only adds HfO₂ to HfO₂, which should shift nothing, yet its vacuum step lies 0.26 ± 0.05 V from that of the stack with no layer, for an unknown cause. So the zero of these shifts is unsure by about that much, and those from the blank were mostly more negative than the measured ones.", "threshold_shift_of_all_cells_V": {"mean": -0.309, "standard_error": 0.072, "cells": 126, "mean_from_the_stack_with_no_layer": -0.04}, "r2SCAN": {"vacuum_step_hafnia_less_silica_eV": -1.347, "slab_gap_eV": 3.444, "highest_filled_state_shares": {"O": 0.94, "Si": 0.0, "Hf": 0.05, "Ti": 0.01, "Gd": 0.01}, "lowest_empty_state_shares": {"O": 0.07, "Si": 0.0, "Hf": 0.03, "Ti": 0.9, "Gd": 0.01}, "threshold_shift_V": -0.071, "largest_force_left_eV_per_angstrom": 0.211, "dopants": {"Gd": {"effective_coordination_number": 5.99, "oxygen_bond_angstrom": 2.33, "share_of_its_oxygens_on_Si": 0.46, "share_of_its_oxygens_on_Hf": 0.62}, "Ti": {"effective_coordination_number": 4.73, "oxygen_bond_angstrom": 1.916, "share_of_its_oxygens_on_Si": 0.2, "share_of_its_oxygens_on_Hf": 0.6}}, "Si_O_Si_bridges": 41, "oxygens_on_one_Si": 15, "O_O_bonds": 0}, "structure_from_the_learned_potentials": {"cell_angstrom": [10.5, 10.5, 29.0], "elements": "O O O O O O Si O O O O O Si Si O O Si O O Si O O Si Si O O O Si O Si Si O O O O O Si O O O Si O O Si Si Si O Si Si Si Si Si O O Si Si O O O O O Si O O Si O O O O O O O Hf O Hf Hf O Hf Hf Hf O Hf O O O O O O O Hf Hf O Hf Hf O O O O Hf O O O Hf O O O O Hf O O O O O Hf O O O Hf Hf Hf O Hf O O O Hf Hf O O O O O O O O O O Hf Hf O O O Hf O Ti Ti Ti O O O O O O O O O O Gd Gd Gd O Gd Ti O O O", "tags": "1101110100001111010000111111010101100110101000101111100111111001100000012111212122221221212121112122112121121112211121111222212211221222212111221111111111111111111111", "positions_angstrom": [[0.184, 5.77, 11.441], [3.826, 0.76, 10.905], [5.738, 10.232, 6.24], [7.425, 6.682, 11.642], [7.873, 7.151, 15.058], [5.675, 0.212, 12.523], [6.43, 6.566, 7.468], [0.684, 8.246, 12.406], [1.25, 0.537, 7.353], [0.655, 1.933, 5.233], [3.642, 8.702, 6.678], [6.142, 5.999, 8.99], [4.152, 1.983, 14.586], [3.233, 8.173, 10.187], [10.058, 1.324, 9.025], [6.357, 9.628, 16.232], [0.728, 7.141, 7.869], [2.193, 1.777, 9.421], [9.621, 7.134, 5.322], [8.644, 1.46, 8.207], [10.139, 5.967, 7.627], [3.02, 0.403, 5.56], [6.375, 5.772, 10.638], [8.508, 3.047, 13.381], [9.471, 7.951, 10.585], [8.011, 2.292, 12.025], [8.708, 8.726, 12.98], [10.246, 9.033, 13.493], [0.461, 9.756, 5.127], [5.663, 9.17, 12.058], [0.999, 1.764, 8.39], [2.37, 7.199, 11.155], [2.16, 6.698, 7.217], [0.964, 7.357, 9.409], [7.25, 4.421, 10.707], [4.944, 6.432, 6.754], [1.363, 0.512, 5.737], [7.795, 2.39, 9.219], [7.369, 4.109, 13.933], [7.773, 0.113, 7.981], [3.175, 0.479, 9.479], [8.379, 9.39, 5.811], [4.003, 0.389, 14.723], [7.14, 9.61, 6.868], [4.124, 10.233, 6.618], [3.674, 7.267, 7.389], [5.753, 2.313, 10.773], [10.28, 2.947, 6.218], [0.508, 7.332, 10.995], [8.226, 8.134, 11.547], [8.753, 0.09, 19.405], [7.268, 2.826, 10.668], [9.992, 3.592, 12.92], [0.056, 8.493, 7.274], [9.87, 8.713, 5.821], [4.913, 1.466, 11.832], [1.017, 7.842, 18.011], [1.718, 5.1, 13.451], [5.126, 5.798, 11.694], [0.114, 0.078, 13.673], [9.718, 5.923, 13.891], [9.252, 5.818, 6.27], [8.962, 2.128, 6.756], [4.397, 8.654, 11.209], [0.158, 5.085, 12.895], [9.746, 4.379, 5.626], [3.961, 7.389, 8.984], [6.796, 8.162, 7.531], [7.65, 5.815, 6.676], [4.055, 0.388, 8.111], [0.745, 3.134, 7.533], [2.486, 9.519, 9.66], [5.254, 6.677, 22.342], [8.462, 4.1, 19.6], [3.602, 8.095, 19.665], [1.582, 8.512, 16.188], [5.253, 2.793, 23.816], [6.846, 8.404, 19.84], [3.504, 4.089, 23.446], [0.194, 8.445, 19.8], [1.754, 2.793, 23.818], [7.005, 9.34, 23.443], [0.004, 0.31, 22.057], [7.004, 2.839, 21.861], [10.45, 8.329, 14.976], [5.256, 8.045, 23.814], [5.254, 10.485, 23.868], [2.899, 8.048, 14.68], [3.502, 2.838, 21.861], [1.787, 5.854, 18.209], [3.504, 9.339, 23.443], [8.7, 1.558, 20.107], [7.002, 4.089, 23.446], [1.611, 0.658, 18.43], [5.501, 7.265, 15.936], [0.495, 3.747, 15.548], [3.504, 0.311, 22.054], [10.184, 10.222, 18.73], [8.752, 6.675, 22.344], [0.007, 8.09, 21.857], [2.018, 4.23, 19.538], [1.666, 1.787, 20.23], [0.004, 9.337, 23.445], [1.989, 9.551, 19.735], [3.505, 5.562, 22.056], [1.762, 6.937, 20.186], [5.27, 7.078, 20.328], [1.754, 6.675, 22.341], [9.057, 7.411, 17.172], [10.429, 5.174, 18.602], [6.036, 4.776, 16.764], [8.754, 8.044, 23.814], [8.754, 10.486, 23.873], [6.787, 2.978, 19.715], [2.972, 4.631, 16.953], [5.187, 4.09, 19.489], [0.005, 2.837, 21.864], [7.188, 3.27, 16.03], [0.104, 3.331, 19.626], [3.577, 2.936, 19.75], [1.18, 10.495, 16.502], [5.255, 1.426, 22.343], [3.505, 8.088, 21.859], [1.754, 5.235, 23.869], [5.254, 5.235, 23.87], [8.504, 5.8, 18.475], [1.754, 1.425, 22.345], [8.755, 2.794, 23.818], [7.431, 10.133, 18.586], [8.754, 9.375, 20.475], [8.75, 5.235, 23.872], [7.002, 5.561, 22.056], [5.103, 9.414, 19.398], [7.008, 8.09, 21.858], [1.754, 8.044, 23.812], [7.006, 0.313, 22.055], [1.755, 10.484, 23.871], [4.554, 9.09, 15.293], [0.003, 4.089, 23.447], [0.327, 2.225, 18.045], [1.087, 6.227, 16.14], [8.834, 6.955, 20.111], [8.756, 1.426, 22.346], [0.002, 5.561, 22.058], [9.612, 6.322, 15.676], [4.562, 5.705, 16.581], [2.031, 4.414, 15.292], [3.424, 1.606, 18.213], [6.866, 7.184, 18.224], [8.661, 2.206, 14.794], [6.944, 2.275, 17.797], [4.375, 2.408, 13.018], [2.687, 2.614, 14.975], [5.449, 2.4, 15.474], [5.311, 1.587, 20.182], [4.213, 5.424, 14.726], [5.494, 8.239, 13.41], [3.332, 6.632, 13.004], [6.427, 6.098, 13.816], [5.393, 0.476, 17.885], [3.661, 6.766, 18.092], [0.442, 1.565, 15.172], [7.21, 7.998, 16.53], [8.627, 4.883, 16.518], [3.512, 9.299, 16.995], [6.973, 9.062, 11.101]]}, "structure_after_r2SCAN": {"cell_angstrom": [10.5, 10.5, 29.0], "elements": "O O O O O O Si O O O O O Si Si O O Si O O Si O O Si Si O O O Si O Si Si O O O O O Si O O O Si O O Si Si Si O Si Si Si Si Si O O Si Si O O O O O Si O O Si O O O O O O O Hf O Hf Hf O Hf Hf Hf O Hf O O O O O O O Hf Hf O Hf Hf O O O O Hf O O O Hf O O O O Hf O O O O O Hf O O O Hf Hf Hf O Hf O O O Hf Hf O O O O O O O O O O Hf Hf O O O Hf O Ti Ti Ti O O O O O O O O O O Gd Gd Gd O Gd Ti O O O", "tags": "1101110100001111010000111111010101100110101000101111100111111001100000012111212122221221212121112122112121121112211121111222212211221222212111221111111111111111111111", "positions_angstrom": [[0.328, 5.641, 11.297], [3.898, 0.774, 10.898], [5.738, 10.232, 6.24], [7.477, 6.592, 11.667], [8.122, 6.839, 14.953], [5.779, 0.119, 12.47], [6.43, 6.566, 7.468], [0.753, 8.189, 12.315], [1.25, 0.537, 7.353], [0.655, 1.933, 5.233], [3.642, 8.702, 6.678], [6.142, 5.999, 8.99], [4.382, 1.797, 14.653], [3.237, 8.162, 10.185], [10.054, 1.337, 9.03], [6.663, 9.408, 16.09], [0.728, 7.141, 7.869], [2.193, 1.764, 9.428], [9.621, 7.134, 5.322], [8.644, 1.46, 8.207], [10.139, 5.967, 7.627], [3.02, 0.403, 5.56], [6.45, 5.714, 10.614], [8.763, 2.87, 13.226], [9.494, 7.793, 10.565], [8.199, 2.169, 11.872], [8.788, 8.67, 12.952], [10.344, 8.954, 13.434], [0.461, 9.756, 5.127], [5.729, 9.069, 12.048], [0.999, 1.764, 8.39], [2.406, 7.109, 11.092], [2.16, 6.698, 7.217], [1.01, 7.427, 9.379], [7.362, 4.39, 10.667], [4.944, 6.432, 6.754], [1.363, 0.512, 5.737], [7.762, 2.412, 9.138], [7.631, 3.924, 13.803], [7.773, 0.113, 7.981], [3.2, 0.49, 9.496], [8.379, 9.39, 5.811], [4.224, 0.204, 14.79], [7.14, 9.61, 6.868], [4.124, 10.233, 6.618], [3.674, 7.267, 7.389], [5.838, 2.317, 10.833], [10.28, 2.947, 6.218], [0.563, 7.243, 10.947], [8.28, 8.034, 11.547], [9.216, -0.074, 19.226], [7.347, 2.797, 10.629], [10.234, 3.416, 12.746], [0.056, 8.493, 7.274], [9.87, 8.713, 5.821], [5.019, 1.4, 11.842], [1.317, 7.618, 17.904], [1.954, 4.94, 13.271], [5.202, 5.687, 11.656], [0.225, -0.014, 13.66], [9.966, 5.775, 13.72], [9.252, 5.818, 6.27], [8.962, 2.128, 6.756], [4.394, 8.57, 11.273], [0.395, 4.91, 12.728], [9.746, 4.379, 5.626], [3.961, 7.389, 8.984], [6.796, 8.162, 7.531], [7.65, 5.815, 6.676], [4.055, 0.388, 8.111], [0.745, 3.134, 7.533], [2.521, 9.533, 9.708], [5.706, 6.51, 22.145], [8.871, 3.943, 19.481], [4.055, 7.993, 19.441], [1.71, 8.316, 16.047], [5.706, 2.626, 23.618], [7.277, 8.258, 19.659], [3.956, 3.922, 23.248], [0.628, 8.314, 19.666], [2.206, 2.627, 23.621], [7.457, 9.173, 23.246], [0.456, 0.143, 21.86], [7.456, 2.672, 21.664], [10.617, 8.168, 14.862], [5.709, 7.878, 23.616], [5.706, 10.319, 23.67], [3.101, 7.978, 14.653], [3.954, 2.672, 21.664], [2.153, 5.683, 18.158], [3.956, 9.173, 23.246], [9.181, 1.406, 19.914], [7.454, 3.922, 23.248], [2.135, 0.404, 18.218], [5.737, 7.097, 15.848], [0.675, 3.765, 15.321], [3.956, 0.144, 21.857], [10.668, 10.068, 18.605], [9.204, 6.509, 22.146], [0.46, 7.923, 21.66], [2.409, 4.046, 19.437], [2.106, 1.58, 20.02], [0.456, 9.17, 23.247], [2.43, 9.367, 19.591], [3.957, 5.395, 21.859], [2.205, 6.77, 20.023], [5.711, 6.956, 20.141], [2.206, 6.508, 22.144], [9.448, 7.133, 16.974], [10.835, 4.884, 18.369], [6.314, 4.629, 16.299], [9.207, 7.878, 23.617], [9.206, 10.319, 23.675], [7.203, 2.844, 19.561], [3.24, 4.445, 16.871], [5.598, 3.922, 19.248], [0.457, 2.67, 21.666], [7.515, 3.093, 15.873], [0.535, 3.068, 19.41], [3.988, 2.775, 19.569], [1.492, 10.292, 16.36], [5.707, 1.259, 22.146], [3.957, 7.922, 21.662], [2.206, 5.068, 23.672], [5.706, 5.068, 23.673], [8.949, 5.617, 18.361], [2.206, 1.259, 22.148], [9.208, 2.628, 23.621], [7.917, 9.97, 18.374], [9.18, 9.223, 20.313], [9.202, 5.068, 23.674], [7.455, 5.395, 21.859], [5.578, 9.279, 19.23], [7.46, 7.923, 21.661], [2.206, 7.877, 23.615], [7.459, 0.147, 21.858], [2.207, 10.318, 23.674], [4.767, 8.902, 15.344], [0.455, 3.922, 23.25], [0.826, 2.016, 17.798], [1.43, 6.083, 15.974], [9.314, 6.794, 19.939], [9.208, 1.26, 22.149], [0.454, 5.395, 21.86], [9.958, 5.963, 15.534], [4.793, 5.524, 16.471], [2.308, 4.338, 15.151], [3.86, 1.468, 18.04], [7.293, 6.971, 18.09], [8.92, 2.036, 14.646], [7.394, 2.164, 17.657], [4.543, 2.279, 13.096], [2.928, 2.478, 15.033], [5.731, 2.128, 15.509], [5.746, 1.453, 20.007], [4.27, 5.327, 14.651], [5.62, 8.131, 13.395], [3.502, 6.624, 12.885], [6.534, 5.864, 13.814], [5.865, 0.399, 17.689], [4.025, 6.575, 17.967], [0.693, 1.478, 15.172], [7.551, 7.769, 16.381], [8.898, 4.612, 16.452], [3.762, 9.131, 17.093], [7.012, 8.928, 11.058]]}, "run_times": ["melt and quench of 2 cells with the learned potential PET-MAD, 64 runs (166 atoms): 3,699 to 5,642 s each on 4 vCPUs (AMD EPYC).", "r²SCAN relaxation in VASP, 128 runs (166 atoms): 1,316 to 18,866 s each on 16 vCPUs (AMD EPYC, Intel Xeon).", "HSE06 single point in VASP, 4 runs (166 atoms): 1,279 to 2,992 s each on 16 vCPUs (AMD EPYC, Intel Xeon)."]}